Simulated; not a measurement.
{"formula": "La2AlTe", "space_group": "Cmcm", "property": "magnetic ground state among collinear orders", "method": {"name": "r²SCAN+rVV10", "program": "dft", "known_error": "On metals with no moment on V to Ni or in an f shell in our tests, it told rightly whether a magnet has a net moment or is an antiferromagnet in 4 of 7, gave moments to 7 of 18 that have no magnetic order, and made weak magnets' moments several times too large. Its competing phases and elements may have used any of our builds. Put on one zero, their energies agreed within 0.13 meV per atom in nine of ten, but about one magnetic run in fifty ended in another state."}, "notes": ["The moments are spins alone, and a site's is that within a sphere whose radius is about 0.4 of its atom's shortest bond.", "A label such as La1 counts that element's sites, in the structure's order.", "The values leave out spin–orbit coupling."], "caution": "Some of these results are doubtful; see the notes after them.", "structure": {"cell": {"a": 4.675, "b": 24.743, "c": 4.431}, "sites": [["La", "4c", 0, 0.063, 0.25], ["La", "4c", 0, 0.3257, 0.25], ["Al", "4c", 0, 0.4663, 0.25], ["Te", "4c", 0, 0.1934, 0.25]], "relaxed_in": "r²SCAN+rVV10", "starting_structure": "a calculated one from the Alexandria database"}, "values": {"magnetic_order": "antiferromagnetic", "kind_of_order_is_decided_in_this_method": true, "net_moment_μB_per_formula_unit": 0.0, "site_moments_μB": {"La1": [0.1, -0.1], "La2": [0.1, -0.1], "Al": [0.03, -0.03]}, "list_of_orders": [{"order": "parallel spins", "energy_meV_per_magnetic_atom": 0}, {"order": "spins opposed in all of the La2–La2 pairs at 4.70 Å, half at 4.87 Å and all at 6.45 Å", "energy_meV_per_magnetic_atom": 1.4}]}, "ground_state": {"method": "r²SCAN+rVV10", "program": "dft", "energy_above_hull_meV_per_atom": 33}, "notes_on_the_results": {"notes": ["By their coarse meshes of k-points, the list's energies can be several meV off.", "Spins are parallel out to 4.67 Å, and opposed in all of the La2–La2 pairs at 4.94 Å and in none of the La1–La1 pairs at 6.04 Å. The pairs that Te bridges at over 140° are La–Te–La at 6.44 Å (163°), all parallel; and La–Te–La at 6.50 Å (180°), all opposed. Each spin is spread over several atoms or lies between them. The spin density's absolute value adds up to 0.71 μB per formula unit, and the moments within atomic spheres, without their signs, to 0.24. The state that counts as parallel spins has a net moment of 0.22 μB per formula unit, though part of that state's own spin density is opposed, so that its absolute value adds up to 0.35. DFT often gives a metal weak moments that the real one lacks, so this one's may not be real.", "This is the lowest state found from 14 collinear starts. The list's distances and energies, per La, are from rougher runs with fewer k-points, on the structure relaxed from parallel spins. The order that ends lowest has none of La2–La2 at 4.70 Å, all at 4.87 Å, none at 6.45 Å and all of La1–La2 at 6.46 Å opposed. With the two compared states relaxed and with the full k-points, this state lies 4.7 meV per La below parallel spins. Most of the moment lies outside the spheres of the atoms that count as magnetic, so these energies aren't couplings between those atoms' spins. The list leaves out the starts that lost their opposed spins, or that were compared only on other k-points. On the structure relaxed from parallel spins, this order lies 3.4 meV per La below them with the full k-points, and 4.0 below them with a finer mesh."]}}